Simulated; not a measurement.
{"formula": "KFeS2", "space_group": "C2/c", "property": "band gap and magnetic moments under pressure", "method": {"name": "r²SCAN, from cells of slightly less and more volume with the shape and atoms relaxed, at 0 K", "program": "dft", "known_error": "In our tests of r²SCAN on nine mostly stiff crystals without moments, the gap's dE/d ln V was on average 1.0 eV from the measured one and its dE/dP 7 meV per GPa, though a soft crystal's error per GPa can be many times that, and those tests say nothing of a magnet's slopes."}, "notes": ["The remaining notes are on the crystal's structure and ground state.", "r²SCAN can choose the wrong magnetic order, or give one to a crystal that really has none."], "caution": "Some of these results are doubtful; see the notes after them.", "values": {"gap_slope_with_pressure_meV_per_GPa": -38.2, "gap_slope_with_log_volume_eV": 0.74, "least_direct_gap_slope_with_log_volume_eV": 0.84, "log_moment_slope_with_log_volume": 0.21, "hydrostatic_bulk_modulus_GPa": 19.5}, "structure": {"cell": {"a": 7.086, "b": 11.338, "c": 5.42, "beta": 113.23}, "sites": [["K", "4e", 0, 0.1423, 0.25], ["Fe", "4e", 0, 0.5036, 0.25], ["S", "8f", 0.1949, 0.3911, 0.1067]], "relaxed_in": "r²SCAN", "starting_structure": "a measured one from the Crystallography Open Database"}, "ground_state": {"method": "r²SCAN", "program": "dft", "energy_above_hull_meV_per_atom": 0, "band_gap_eV": 1.26, "magnetic_order": "antiferromagnetic"}, "notes_on_the_results": {"notes": ["With 2% less and more volume (steps of 0.02 in ln V), and the shape and atoms relaxed, in the same magnetic order, the pressure changes by +0.41 and −0.37 GPa, which is a bulk modulus of 19.5 GPa. Each 1% of volume changes a by 0.40%, b by 0.43% and c by 0.14%, and the angles too.", "The r²SCAN gap changes by −15 meV when squeezed and by +14 meV when stretched, so dE/d ln V is 0.74 eV and dE/dP is −38.2 meV per GPa.", "The least direct gap changes by −17 meV when squeezed and by +17 meV when stretched, so its dE/d ln V is 0.84 eV and its dE/dP is −43.1 meV per GPa.", "The integral of the spin density's size, which is 0.93 μB per atom, changes by −0.42% when squeezed and by +0.40% when stretched, so d ln m/d ln V is 0.21.", "A slope of under 1 eV in the volume is within the method's error, so even its sign is unsure.", "The remaining notes are on the crystal's structure and ground state.", "Without a U, the gap in r²SCAN of a compound with moments on an open d shell can be several times too narrow."]}, "run_times": {"this_property": ["r²SCAN relaxation in a fixed cell, 7 runs (8 atoms, 192 k-points, spin-polarised): from 20 s (1 step) to 38 s (4 steps) on 16 vCPUs (AMD EPYC), summing to 3.2 min.", "r²SCAN single point with band energies, 3 runs (8 atoms, 192 k-points, bands at 50 k-points, spin-polarised): 20 to 23 s each on 16 vCPUs (AMD EPYC), summing to 63 s.", "Together these used 68 vCPU-minutes."]}}